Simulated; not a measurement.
{"formula": "RbLi2CuSe2", "space_group": "I4/mmm", "property": "Bader charges", "method": {"name": "r²SCAN+rVV10, with Bader's analysis of the density", "program": "our DFT code", "known_error": "In our tests on over 100 crystals, our DFT code's and VASP's mean charges of an element differed by 0.01 e in the median, and by about 0.3 e at most, in perchlorates, where our DFT code's match a calculation with all the electrons."}, "notes": ["A Bader charge is not an oxidation state: in a salt it's usually smaller, and in an alloy it also counts how the atoms share the space.", "Our own script averages the atoms' charges, and gives any maximum of the density on a bond between two like atoms of a non-metal or metalloid to those atoms.", "The remaining notes are on the crystal's structure and ground state.", "r²SCAN+rVV10 puts Cu's and Ag's filled d levels too high, so such a compound's gap is typically 0.6 to 1.1 eV too narrow, and can close."], "values": {"mean_charges_e": {"Rb": 0.79, "Li": 0.88, "Cu": 0.13, "Se": -1.34}, "mean_basin_volumes_Å3": {"Rb": 29.1, "Li": 3.9, "Cu": 20.5, "Se": 43.9}}, "structure": {"cell": {"a": 4.604, "c": 13.695}, "sites": [["Rb", "2a", 0, 0, 0], ["Li", "4d", 0, 0.5, 0.25], ["Cu", "2b", 0, 0, 0.5], ["Se", "4e", 0, 0, 0.3383]], "relaxed_in": "r²SCAN+rVV10", "starting_structure": "a calculated one, made by putting other elements into a structure from the Materials Project or the Crystallography Open Database and relaxing it with the learned potential PET-OMat"}, "ground_state": {"method": "r²SCAN+rVV10", "program": "our DFT code", "energy_above_hull_meV_per_atom": 62, "magnetic_order": "none"}, "notes_on_the_results": {"notes": ["The remaining notes are on the crystal's structure and ground state.", "The crystal's relaxation began in space group I4mm with 6 atoms in the primitive cell, and ended within 0.03 Å of the higher symmetry of space group I4/mmm."]}, "run_times": {"this_property": ["Our DFT code, r²SCAN+rVV10 single point with Bader charges (6 atoms, 256 k-points): 22 s on 4 vCPUs (Intel Xeon)."]}}